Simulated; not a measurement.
{"formula": "CdCr2Se4", "space_group": "Fd-3m", "property": "lattice thermal conductivity", "of": {"temperature_K": 300}, "method": {"name": "the phonons' Boltzmann equation with three-phonon, four-phonon and isotope scattering but none by spins, and wave-like tunnelling between branches, on forces from r²SCAN", "program": "The DFT code, phono3py 4.13 and FourPhonon 1.3, with our own scripts for the force constants", "known_error": "In our test of r²SCAN near 300 K on 44 crystals that are bonded in three dimensions, it lay typically 13% above single crystals' measured values and 50% above polycrystals', and one in ten was off by a factor of 2. None of those was a metal or a magnet, or held hydrogen."}, "notes": ["The conductivity is a mean over directions, for the perfect lattice as it is at 0 K, whether or not that survives to this temperature.", "The force constants were fitted to the forces in 44 randomly displaced supercells, with Born charges found by perturbation theory with PBEsol+U, on the crystal as relaxed in that, with a U of 2.8 eV on Cr.", "The forces are those of the ferromagnetic state that was calculated, at 0 K. Heat that the spins carry is left out, and so is their scattering of phonons. That scattering would lower the lattice's part, above all where the spins are disordered. In our test at 300 K, MnF₂, MnO and MnTe, and NiO and Fe₂O₃ with a U, came out at 0.7 to 1.4 times their measured conductivities, but Cr₂O₃ at 3.4 times.", "The strongest bonds set the cubic forces' share, which says little of a loosely held atom.", "The carriers' medians are weighted by the heat that each mode carries, and that of the free path needn't be the product of the other two. These medians follow whichever modes still carry the heat, so more scattering can raise them.", "Branches are counted from the lowest at each wavevector.", "The phonons' mesh has 729 wavevectors, and a listed mode's share of the heat is that of all its equivalent wavevectors together. The modes nearest Γ also stand for the longer waves that the mesh misses, so their shares, and those of the lowest frequencies, depend on the mesh.", "Tunnelling between branches is in the conductivity, and is left out of the shares of the heat and of the medians.", "The heat capacity and the diffusivity too are the vibrations' alone.", "Wavevectors q are in the reciprocal axes of the conventional cell.", "The remaining notes are on the crystal's structure and ground state.", "r²SCAN can choose the wrong magnetic order, or give one to a crystal that really has none."], "caution": "The crystal's structure or ground state is in some doubt; see the notes after the results.", "values": {"conductivity_W_per_m_K": 8.3, "isotopically_pure_conductivity_W_per_m_K": 8.5, "conductivity_in_100_nm_grains_W_per_m_K": 3.8, "frequency_below_which_heat_is_carried_in_100_nm_grains_cm-1": {"50%": 54, "90%": 133}, "percent_of_heat_by_the_lowest_three_branches_in_100_nm_grains": 64, "lattice_thermal_diffusivity_mm2_per_s": 4.8, "isochoric_heat_capacity_MJ_per_m3_K": 1.72, "heat_carriers": {"median_free_path_nm": 150, "median_speed_km_per_s": 2.2, "median_lifetime_ps": 47, "percent_of_heat_capacity_that_carries_half_the_heat": 0.59}, "frequency_below_which_heat_is_carried_cm-1": {"50%": 38, "90%": 106}, "percent_of_heat_by_frequency_cm-1": {"0 to 20": 17, "20 to 40": 33, "40 to 60": 28, "60 to 80": 6, "80 to 100": 4, "100 to 120": 4, "120 to 140": 4, "over 140": 3}, "percent_of_heat_by_branch": {"1": 25, "2": 31, "3": 27, "4": 1, "5": 1, "6": 0, "7 to 42": 16}, "modes_that_carry_the_most_heat": [{"branch": 3, "at": "q = (1/9, 1/9, 1/9)", "equivalent_wavevectors": 8, "frequency_cm-1": 28, "speed_km_per_s": 4.6, "lifetime_ps": 130, "percent_of_heat": 8.7}, {"branch": 3, "at": "q = (1/3, 1/9, 1/9)", "equivalent_wavevectors": 24, "frequency_cm-1": 49, "speed_km_per_s": 4.1, "lifetime_ps": 45, "percent_of_heat": 5.1}, {"branch": 1, "at": "q = (2/9, 0, 0)", "equivalent_wavevectors": 6, "frequency_cm-1": 17, "speed_km_per_s": 2.5, "lifetime_ps": 300, "percent_of_heat": 4.2}, {"branch": 2, "at": "q = (2/9, 0, 0)", "equivalent_wavevectors": 6, "frequency_cm-1": 17, "speed_km_per_s": 2.5, "lifetime_ps": 300, "percent_of_heat": 4.2}, {"branch": 2, "at": "q = (1/9, 1/9, 1/9)", "equivalent_wavevectors": 8, "frequency_cm-1": 12, "speed_km_per_s": 2.0, "lifetime_ps": 280, "percent_of_heat": 3.8}, {"branch": 1, "at": "q = (1/9, 1/9, 1/9)", "equivalent_wavevectors": 8, "frequency_cm-1": 12, "speed_km_per_s": 2.0, "lifetime_ps": 280, "percent_of_heat": 3.8}, {"branch": 3, "at": "q = (2/9, 2/9, 0)", "equivalent_wavevectors": 12, "frequency_cm-1": 43, "speed_km_per_s": 4.2, "lifetime_ps": 55, "percent_of_heat": 3.5}, {"branch": 3, "at": "q = (2/9, 0, 0)", "equivalent_wavevectors": 6, "frequency_cm-1": 29, "speed_km_per_s": 4.1, "lifetime_ps": 87, "percent_of_heat": 3.3}], "heat_capacity_weighted_anharmonic_linewidth_percent_of_frequency": 0.8, "cubic_forces_at_classical_thermal_displacements_percent_of_harmonic": 17, "four_phonon_percent_of_heat_carrying_phonons_scattering": 6, "tunnelling_percent_of_conductivity": 3}, "measured": ["Measured: thermal conductivity 3 W/(m K) (polycrystal, 295 K, comparison method at room temperature)."], "structure": {"origin_choice": 2, "cell": {"a": 10.81}, "sites": [["Cd", "8a", 0.125, 0.125, 0.125], ["Cr", "16d", 0.5, 0.5, 0.5], ["Se", "32e", 0.2646, 0.2646, 0.2646]], "relaxed_in": "r²SCAN", "starting_structure": "a measured one from the Crystallography Open Database"}, "ground_state": {"method": "r²SCAN", "program": "dft", "energy_above_hull_meV_per_atom": 0, "magnetic_order": "ferromagnetic"}, "notes_on_the_results": {"notes": ["The conductivity would be 7% higher without four-phonon scattering, and 1% lower in the relaxation-time approximation.", "Our own correction for the longest sound waves, which phono3py's mesh samples poorly, gives 14% of the conductivity.", "The grains' walls are taken to scatter every phonon. The conductivity in grains includes 0.21 W/(m K) of tunnelling, which was calculated again with the walls' scattering added to the modes' widths.", "Tunnelling isn't calculated again for the mean values without four-phonon scattering and with one isotope of each element, but is held at 0.25 W/(m K).", "By the fitted force constants, the lowest optical mode at Γ is 80 cm⁻¹, with 49% of its kinetic energy on Cd, 39% on Se and 12% on Cr; and the lowest mode of the waves that double the cell, at L, is 44 cm⁻¹, moving the atoms mostly across the wavevector, with 60% of its kinetic energy on Se, 21% on Cd and 19% on Cr. A mode can be low because its atoms are heavy, so these shares needn't show which atom is held most loosely.", "A separate calculation of its harmonic spectrum, by frozen waves, found no imaginary mode at its own wavevectors.", "The remaining notes are on the crystal's structure and ground state.", "Without a U, the gap in r²SCAN of a compound with moments on an open d shell can be several times too narrow."]}, "run_times": {"this_property": ["Drawing of randomly displaced supercells: 1 s on 4 vCPUs (AMD EPYC).", "r²SCAN single point, 48 runs (spin-polarised): from 19 s (42 atoms, 9 k-points) to 94 s (70 atoms, 12 k-points) on 16 vCPUs (AMD EPYC), summing to 40 min.", "PBEsol+U single point, 14 runs (14 atoms, spin-polarised): from 6 s (16 k-points, light settings) to 21 s (3×3×3 k-mesh) on 4 vCPUs (AMD EPYC), summing to 2.8 min.", "PBEsol+U search for the lowest filling of the orbitals, 2 runs (14 atoms, 2×2×2 k-mesh, spin-polarised, light settings): 7 s each on 4 vCPUs (AMD EPYC).", "PBEsol+U relaxation (14 atoms, 4×4×4 k-mesh, spin-polarised, 5 steps): 23 s on 4 vCPUs (AMD EPYC).", "PBEsol+U single point with band energies, 2 runs (14 atoms, 5×5×5 k-mesh, spin-polarised): 28 s (bands at 33 k-points) and 30 s (bands at 19 k-points) on 4 vCPUs (AMD EPYC).", "PBEsol+U DFPT permittivity and Born charges with their ground state (14 atoms, 5×5×5 k-mesh, further k-points of its own for the field's response, spin-polarised): 54 s on 16 vCPUs (AMD EPYC).", "phono3py and FourPhonon, phonon Boltzmann transport with three-phonon scattering and randomly sampled four-phonon processes, after a fit of force constants to given forces (14 atoms, 729 three-phonon q-points): 1.9 min on 16 vCPUs (AMD EPYC).", "Together these used 12 vCPU-hours."]}}